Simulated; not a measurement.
{"property": "adsorption energy", "adsorbate": "CO", "adsorbate_name": "carbon monoxide", "adsorbate_formula": "CO", "surface": "bare Au(111)", "series": ["Adsorption of CO on the close-packed faces of bare metals, changing the metal"], "definition": "The energy of the slab with one adsorbate, less those of the relaxed clean slab and the free adsorbate, so that a negative one means binding. It has no zero-point, thermal or spin–orbit term.", "method": "Plane-wave PAW DFT, with a dipole correction and Gaussian smearing of 0.2 eV, extrapolated to none. r²SCAN+rVV10 relaxed the slabs at a cutoff of 570 eV with a shifted 2×2 mesh, and their energies are single points with a shifted 4×4 mesh. rev-vdW-DF2, vdW-DF2 and RPBE each relaxed the lowest structure and its references again, with no search of its own (so a looser form may be lower in it) and with the slab scaled to its own lattice, at 510 eV (570 for vdW-DF2). The free adsorbate is in a box, at Γ with 0.01 eV of smearing. The DFT code's cutoffs are the middle of a smooth edge, and its single points have its search for lower electronic states. The slab's runs have no spin.", "slab": "The slab was cut from the bulk crystal, with 4 atomic layers. The lowest 2 are held at the bulk's places. Its cell has 64 Au, and one adsorbate on one side, which is 0.86 per nm².", "search": "The learned potential PET-MAD with D3 and another learned potential proposed poses from 208 starts and 24 further moves. DFT took a few steps in 10 trials, and went on to relax 4. The search was for the whole molecule, and didn't look for its reactions, whose products may lie much lower. Starts were put in contact, so a barrier may lie between the gas and a structure here.", "known_errors": "Against 21 measured energies of atoms, CH₃, CO and NO on late transition metals, most at a higher coverage than ours, r²SCAN+rVV10 failed our check. It missed them by 0.55 eV on average (23% of their mean), always binding too strongly, and changes between like cases by 0.14 eV (38%). The other methods' errors in the energies were 20% in rev-vdW-DF2, 8% in vdW-DF2 and 8% in RPBE. For CO and NO alone r²SCAN+rVV10's error was 51%, and it put CO on another site on 4 of 5 metals where it is measured on top. Against the RPA on its own structures, on Cu, Ru, Mo and TiN, r²SCAN+rVV10 bound molecules more strongly by 0.42 eV on average (44%, in 38 cases), and atoms and radicals by 0.45 eV (12%, in 17). rev-vdW-DF2 did so by 21% and 13%. In 70 random cases, two searches that were at least as thorough as this one differed by over 0.05 eV in five (by up to 1.2 eV, or about 50%), and in a sixth only one of them found a minimum with the molecule whole. So a lower structure is missed in a few per cent or more. In 25 cases, 1.3 to 2 times the area moved the energy by 0.02 eV on average (1%), and 0.19 at most. On ten metallic faces two more held layers moved CO's and O's energies by 0.06 eV on average (2%), and by 0.13 at most.", "notes": ["The slab lacks the real face's herringbone reconstruction."], "adsorption_energy_eV": {"r²SCAN+rVV10": -0.52, "rev-vdW-DF2": -0.43, "vdW-DF2": -0.15, "RPBE": -0.08}, "agreement": "The 4 functionals agree on the sign. They span 0.44 eV, or 85% of r²SCAN+rVV10's value.", "in_r²SCAN+rVV10": {"geometry": {"about": "A bond here is a distance within 0.4 Å of the sum of two covalent radii, or 0.3 Å with H.", "binding": "Its C is bonded to 1 Au of the surface.", "bonds_to_the_surface": {"adsorbate C to surface Au": {"ang": [2.0], "bond_index_ICOBI": [0.5]}}, "height_of_its_lowest_C_over_the_outermost_Au_ang": 2.08, "its_most_changed_bonds_free_and_adsorbed_ang": {"C–O": [[1.126, 1.132]]}, "largest_move_in_the_slab_but_for_H_ang": {"Au": 0.07}, "shortest_distance_to_its_periodic_images_ang": 11.6}, "parts_of_the_energy_eV": {"straining_the_slab": 0.08, "straining_the_adsorbate": 0.0, "joining_the_two_in_those_shapes": -0.6}, "rVV10's_term_within_the_whole_eV": -0.18, "bader_charges_e": {"net_on_the_adsorbate's_atoms": 0.02, "at_its_closest_bonds_before_and_after": {"adsorbate C": [1.21, 1.17], "surface Au": [-0.03, 0.13]}}, "dipole_of_the_free_adsorbate_debye": 0.18, "work_function_clean_and_covered_eV": [5.26, 5.04], "d_band_centre_of_the_clean_site_from_the_fermi_level_eV": {"Au": -3.66}, "vibrations": {"about": "Harmonic and unscaled. The slab is fixed. Modes against the surface are rough, and those under 100 cm⁻¹ aren't listed.", "free_per_cm": [2196], "adsorbed_per_cm": [2131, 290, 221, 208], "change_of_zero_point_energy_on_adsorption_eV": 0.04}, "other_relaxed_structures": [{"binding": "Its C is bonded to 2 Au of the surface.", "closest_bonds": ["adsorbate C to surface Au, 2.13 Å", "adsorbate C to surface Au, 2.13 Å"], "energy_from_the_same_zero_eV": -0.51}], "structure": {"about": "In Å, from the slab's nearest atom, with z along the outward normal.", "cell_ang": [[11.597, 0.0, 0.0], [-5.799, 10.044, 0.0], [0.0, 0.0, 24.0]], "adsorbate": ["C 0.02 -0.03 2.00", "O 0.03 -0.04 3.14"], "nearest_atoms_of_the_slab": ["Au 0.00 0.00 0.00", "Au 1.49 -2.56 -0.10", "Au -1.48 -2.56 -0.10", "Au 2.96 -0.01 -0.10", "Au 1.48 2.56 -0.10", "Au -2.95 -0.01 -0.10", "Au -1.46 2.56 -0.10", "Au -1.40 0.81 -2.41", "Au 0.03 -1.67 -2.42", "Au 1.46 0.81 -2.41"]}}, "as_the_other_functionals_relaxed_it": {"rev-vdW-DF2": {"lattice_longer_by_percent": 0.8, "bond_from_its_C_to_Au_ang": 2.02}, "vdW-DF2": {"lattice_longer_by_percent": 6.2, "bond_from_its_C_to_Au_ang": 2.1}, "RPBE": {"lattice_longer_by_percent": 2.4, "bond_from_its_C_to_Au_ang": 2.03}}, "orbital_levels_from_the_vacuum_eV": {"about": "An empty level within 1.2 eV of the vacuum is left out.", "r²SCAN+rVV10": {"free_adsorbate": {"highest_filled": -9.43, "lowest_empty": -1.61}}}, "runs_below": "They are those on the slab with its adsorbate, and any that ran out of memory. The references' had like inputs, and are left out with their warnings. The first steps were stopped after six on purpose, which the DFT code can call a failure.", "run_times": ["relaxations with a learned potential, and not DFT (66 atoms): 19 s on one shared H100.", "search for poses with the learned potential PET-MAD-S 1.6.0 and D3 (66 atoms): 493 s on 16 vCPUs (Intel Xeon).", "r²SCAN+rVV10 first steps from several poses in the DFT code, 3 runs (66 atoms): 386 to 901 s each on 8 vCPUs (AMD EPYC).", "r²SCAN+rVV10 relaxation, 3 runs (66 atoms): 210 to 461 s each on 8 vCPUs (AMD EPYC, Intel Xeon).", "r²SCAN+rVV10 forces at displaced structures, for vibrations, in the DFT code (66 atoms): 1,636 s on 8 vCPUs (Intel Xeon).", "r²SCAN+rVV10 single point, 2 runs (66 atoms): 201 to 451 s each on 16 vCPUs (AMD EPYC).", "rev-vdW-DF2 relaxation (66 atoms): 208 s on 8 vCPUs (Intel Xeon).", "rev-vdW-DF2 single point (66 atoms): 134 s on 16 vCPUs (Intel Xeon).", "vdW-DF2 relaxation (66 atoms): 485 s on 8 vCPUs (AMD EPYC).", "vdW-DF2 single point (66 atoms): 181 s on 16 vCPUs (Intel Xeon).", "RPBE relaxation (66 atoms): 71 s on 8 vCPUs (AMD EPYC).", "RPBE single point (66 atoms): 127 s on 16 vCPUs (Intel Xeon)."]}